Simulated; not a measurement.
{"formula": "Y2PtAu", "space_group": "Fm-3m", "property": "relaxed structure and formation energy", "method": {"name": "r²SCAN", "program": "dft", "known_error": "On alloys and other crystals with few anions or none in our tests, it missed measured formation enthalpies by 0.05 eV per atom and volumes by 1.5% on average. Its competing phases and elements may have used any of our builds. Put on one zero, their energies agreed within 0.13 meV per atom in nine of ten, but about one magnetic run in fifty ended in another state."}, "notes": ["A learned potential took the relaxation's first steps, and DFT finished it. No distortion of lower symmetry was looked for, except any that an order of spins or orbitals brings, so the crystal may be unstable against one.", "The values with spin–orbit coupling rest on a further run, with no atom moved. All the others leave it out.", "The hull is built from a list of measured and predicted phases of these elements, in the same method. Most of those were relaxed by a learned potential and then loosely by DFT, which in a few left the potential's cell as it was.", "In our tests the cohesive energies of 22 transition metals missed by 0.4 eV per atom on average, and a compound carries its elements' errors in proportion.", "The states at the Fermi level are averaged over about 0.1 eV.", "The formation energy is relative to hcp Y (ferromagnetic in r²SCAN, unlike the real metal; the moments lower that metal by about 40 meV per Y atom), fcc Pt and fcc Au."], "values": {"formation_energy_eV_per_atom": -1.089, "energy_above_hull_meV_per_atom": 71, "cohesive_energy_eV_per_atom": 5.43, "band_gap_eV": 0.0, "states_at_fermi_level_per_eV_per_atom": 0.61, "unenhanced_sommerfeld_coefficient_mJ_per_K2_per_mol_of_atoms": 1.45, "density_g_per_cm3": 10.73, "volume_Å3_per_atom": 22.04, "magnetic_order": "none", "formation_energy_with_spin_orbit_eV_per_atom": -1.087, "band_gap_with_spin_orbit_eV": 0.0, "states_at_fermi_level_with_spin_orbit_per_eV_per_atom": 0.59, "dimensions_of_bonding": 3, "is_polar": false, "nearest_neighbours_Å": {"Y–Au": 3.06, "Y–Pt": 3.06}, "neighbours": {"Y": "4 Au at 3.06 Å, 4 Pt at 3.06 Å and 6 Y at 3.53 Å", "Pt": "8 Y at 3.06 Å and 6 Au at 3.53 Å", "Au": "8 Y at 3.06 Å and 6 Pt at 3.53 Å"}, "lowest_mixture_of_other_formulas": [{"formula": "Y4PtAu3", "space_group": "Pmm2", "share_of_atoms": 0.667, "formation_energy_eV_per_atom": -1.057, "structure_is_from": "Alexandria"}, {"formula": "YPt", "space_group": "Pnma", "share_of_atoms": 0.333, "formation_energy_eV_per_atom": -1.351, "structure_is_from": "the Materials Project"}], "energy_above_that_mixture_meV_per_atom": 66}, "structure": {"cell": {"a": 7.065}, "sites": [["Y", "8c", 0.25, 0.25, 0.25], ["Pt", "4a", 0, 0, 0], ["Au", "4b", 0.5, 0.5, 0.5]], "relaxed_in": "r²SCAN", "before_relaxation": {"source": "a calculated one from the Alexandria database", "space_group": "Fm-3m", "cell": {"a": 7.106}, "sites": [["Y", "8c", 0.25, 0.25, 0.25], ["Pt", "4a", 0, 0, 0], ["Au", "4b", 0.5, 0.5, 0.5]]}}, "notes_on_the_results": {"notes": ["The crystal lies 71 meV per atom above another structure of this formula, one from Alexandria in space group P2_1/m. That structure has a formation energy of −1.160 eV per atom and 22.9 Å³ per atom, and is listed with 8 atoms in its primitive cell. On its own mesh of k-points, that structure's gap is zero in r²SCAN.", "The relaxed crystal is itself among the listed phases, one built by analogy with a form of Pm₂PtAu.", "No lower state came from starting with parallel or opposed spins."]}, "run_times": {"relaxation_and_ground_state": ["The learned potential PET-MAD, first guess at the structure, which DFT may not use (4 atoms): 12 s on 4 vCPUs (AMD EPYC).", "r²SCAN single point, 17 runs: from 5 s (4 atoms, 8×8×8 k-mesh, light settings) to 29 s (8 atoms, 216 k-points, spin-polarised, light settings) on 4 vCPUs (Intel Xeon), summing to 3.8 min.", "r²SCAN relaxation, 2 runs (4 atoms, 4 steps): 10 s (432 k-points) and 20 s (13×13×13 k-mesh) on 4 vCPUs (Intel Xeon).", "r²SCAN single point with band energies (4 atoms, 8×8×8 k-mesh, bands at 96 k-points): 9 s on 4 vCPUs (Intel Xeon).", "r²SCAN single point with density of states (4 atoms, 12×12×12 k-mesh): 15 s on 4 vCPUs (Intel Xeon).", "r²SCAN+SOC single point with density of states (4 atoms, 12×12×12 k-mesh): 15 s on 16 vCPUs (Intel Xeon).", "Together these used 23 vCPU-minutes."]}}